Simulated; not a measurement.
{"formula": "Sr2MgPd2", "space_group": "C2/m", "property": "plasma frequency and Fermi velocity", "method": {"name": "r²SCAN", "program": "The DFT code and BoltzTraP2 26.3.1", "known_error": "In our tests on 28 metals, its plasma frequencies missed the measured ones by 13% in the median and were mostly too high, most of all in the magnets Fe and FeSn, at 1.7 and 2.6 times the measured."}, "notes": ["BoltzTraP2 interpolated the bands from 5096 irreducible k-points. The sums over the Fermi surface are at 300 K, without spin–orbit coupling. The plasma frequency is Drude's, unscreened. All electrons are taken to have one mean free path λ, which isn't calculated. Correlations that make electrons heavier are left out."], "caution": "The crystal's structure or ground state is in some doubt; see the notes after the results.", "structure": {"cell": {"a": 12.448, "b": 4.361, "c": 11.193, "beta": 120.14}, "sites": [["Sr", "4i", 0.0156, 0, 0.1807], ["Sr", "4i", 0.1755, 0, 0.6067], ["Mg", "4i", 0.2797, 0, 0.1176], ["Pd", "4i", 0.3696, 0, 0.9396], ["Pd", "4i", 0.4978, 0, 0.622]], "relaxed_in": "r²SCAN", "starting_structure": "a calculated one from the Alexandria database"}, "values": {"plasma_frequency_eV": 3.16, "rms_fermi_velocity_1e5_m_per_s": 4.79, "resistivity_times_mean_free_path_1e-16_ohm_m2": 25.4, "lowest_plasma_frequency_eV": 2.91, "highest_plasma_frequency_eV": 3.58, "resistivity_times_mean_free_path_along_best_axis_1e-16_ohm_m2": 22.1, "resistivity_times_mean_free_path_along_worst_axis_1e-16_ohm_m2": 27.8}, "ground_state": {"method": "r²SCAN", "program": "dft", "energy_above_hull_meV_per_atom": 10, "magnetic_order": "none"}, "notes_on_the_results": {"notes": ["The plasma frequency is 3.58 eV at 3° from c, 2.94 at 3° from the normal to the bc plane and 2.91 along b, with a root mean square of 3.16. On their own k-mesh, these sums have 0.44 states per eV and atom at the Fermi level.", "The resistivity times λ is 22.1 × 10⁻¹⁶ Ω m² at 4° from c, 27.1 along b and 27.8 at 4° from the normal to the bc plane, with a harmonic mean of 25.4.", "The remaining notes are on the crystal's structure and ground state.", "Another structure of this formula, one built by analogy with a form of Ca₂MgPd₂, in space group Immm, lies 6 meV per atom below the crystal."]}, "run_times": {"this_property": ["r²SCAN single point with band energies, 13 runs (10 atoms, 200 k-points): from 10 s (bands at 88 k-points) to 49 s (bands at 320 k-points) on 16 vCPUs, summing to 5.2 min.", "BoltzTraP2, band interpolation and Boltzmann transport, 4 runs (10 atoms): from 5 s (4 bands, 88 irreducible k-points) to 14 s (5 bands, 1,589 irreducible k-points) on 4 vCPUs (AMD EPYC), summing to 30 s.", "BoltzTraP2, band interpolation and Boltzmann transport (10 atoms, 5 bands, 5,096 irreducible k-points): 73 s on 32 vCPUs (AMD EPYC).", "Together these used 2.1 vCPU-hours."]}}